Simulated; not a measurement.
{"formula": "La2AlP3", "space_group": "C2/c", "property": "orbital make-up of the electronic states", "method": {"name": "r²SCAN, with Löwdin's projections of the states", "program": "our DFT code", "known_error": "In our tests on 61 crystals, our DFT code and VASP agreed within 0.05 eV on a centre and 1 point on a share nine times in ten, but another choice of orbitals often changes a share by 10 to 60% of itself, and typically moves a centre by 0.1 eV, or by 0.3 for an early metal's d and 0.7 for a metal's p."}, "notes": ["Our DFT code projects the states on free atoms' orbitals, made orthogonal by Löwdin's method, and our own script averages over energy, so counts and shares are approximate.", "A shell's centre is the mean energy of the middle 80% of its filled states, over all its element's atoms, and its marks are the means around their 10% and 90% points. Its count includes its share of the bonds, so a formally empty shell has one too.", "Energies are from the valence-band top, and states are counted down to −12 eV, or −17 for La 5d, Al 3p and P 3p. A shell may have gaps between its marks, so its centre is a mean and needn't be a level. Weight in a distant band can pull a mark far out, and the centre too.", "The shares of the highest filled and the lowest empty state are means over any states that are degenerate with them. Those within 0.3 eV can differ, since a flatter band nearby can outweigh that state.", "The rest of the states lies in shells that aren't named, such as most elements' outer s, or in no orbital, as between the atoms. Most metals' empty p shells aren't projected on, so their neighbours' counts and shares take in part of that weight.", "The d shell of La is wide enough to take in part of the neighbours' states, so its weight in the filled states can be too high.", "The f shell of La is empty in the free atom, so its count is mixed in from other states, and its weight in the filled states depends much on the projection.", "r²SCAN puts the empty f levels of La too low, so their share of the lowest empty states can be too high."], "structure": {"cell": {"a": 6.441, "b": 12.911, "c": 14.133, "beta": 94.57}, "sites": [["La", "8f", 0.2312, 0.21, 0.342], ["La", "8f", 0.2459, 0.1008, 0.9276], ["Al", "8f", 0.2261, 0.4967, 0.8433], ["P", "4e", 0, 0.0167, 0.25], ["P", "4e", 0, 0.3964, 0.25], ["P", "8f", 0.1908, 0.3165, 0.8694], ["P", "8f", 0.2335, 0.1029, 0.5234]], "relaxed_in": "r²SCAN", "starting_structure": "a calculated one from the Alexandria database"}, "values": {"filled_shells": {"La 5d": {"electrons_per_atom": 1.8, "centre_eV": null, "lower_mark_eV": null, "upper_mark_eV": -0.9}, "La 4f": {"electrons_per_atom": 0.2, "centre_eV": -1.34, "lower_mark_eV": -4.6, "upper_mark_eV": -0.4}, "Al 3p": {"electrons_per_atom": 1.9, "centre_eV": null, "lower_mark_eV": null, "upper_mark_eV": -1.9}, "P 3p": {"electrons_per_atom": 4.0, "centre_eV": -2.07, "lower_mark_eV": -4.4, "upper_mark_eV": -0.7}}, "shares_within_0.3_eV_of_the_valence_band_top_percent": {"P 3p": 78, "La 5d": 10, "La 4f": 8, "Al 3p": 1, "the rest": 4}, "shares_within_0.3_eV_of_the_conduction_band_bottom_percent": {"La 5d": 66, "P 3p": 13, "La 4f": 8, "Al 3p": 4, "the rest": 9}, "shares_of_the_highest_filled_state_percent": {"P 3p": 82, "La 4f": 12, "La 5d": 3, "the rest": 3}, "shares_of_the_lowest_empty_state_percent": {"La 5d": 70, "P 3p": 11, "La 4f": 5, "Al 3p": 5, "the rest": 8}}, "ground_state": {"method": "r²SCAN", "program": "our DFT code", "energy_above_hull_meV_per_atom": 95, "magnetic_order": "none"}, "notes_on_the_results": {"notes": ["Part of La 5d lies far down, among the s bands, which pull its lower mark down to −8.9 eV, and can pull its centre too, which comes out at −2.75 eV, so neither is given as a value.", "Part of Al 3p lies far down, among the s bands, which pull its lower mark down to −10.5 eV, and can pull its centre too, which comes out at −5.41 eV, so neither is given as a value.", "The remaining notes are on the crystal's structure and ground state.", "At its size, the gap in r²SCAN is typically 20 to 40% too narrow, by our tests, and can be under half the real one."]}, "run_times": {"this_property": ["Our DFT code, r²SCAN single point with density of states (24 atoms, 75 k-points, 400-point k-mesh for the density of states): 82 s on 16 vCPUs (AMD EPYC)."]}}